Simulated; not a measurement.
{"formula": "NaTlHgF6", "space_group": "P4_2nm", "property": "orbital make-up of the electronic states", "method": {"name": "r²SCAN, with Löwdin's projections of the states", "program": "our DFT code", "known_error": "In our tests on 61 crystals, our DFT code and VASP agreed within 0.05 eV on a centre and 1 point on a share nine times in ten, but another choice of orbitals often changes a share by 10 to 60% of itself, and typically moves a centre by 0.1 eV, or by 0.3 for an early metal's d and 0.7 for a metal's p."}, "notes": ["Our DFT code projects the states on free atoms' orbitals, made orthogonal by Löwdin's method, and our own script averages over energy, so counts and shares are approximate.", "A shell's centre is the mean energy of the middle 80% of its filled states, over all its element's atoms, and its marks are the means around their 10% and 90% points. Its count includes its share of the bonds, so a formally empty shell has one too.", "What a shell has below the lowest energy that is counted, as in the 2s bands of N, O and F, is left out, so its count can be short.", "Energies are from the valence-band top, and states are counted down to −12 eV, or −17 for Tl 6s and Hg 5d. A shell may have gaps between its marks, so its centre is a mean and needn't be a level. Weight in a distant band can pull a mark far out, and the centre too.", "The shares of the highest filled and the lowest empty state are means over any states that are degenerate with them. Those within 0.3 eV can differ, since a flatter band nearby can outweigh that state.", "These states are calculated without spin–orbit coupling, which would split Hg 5d and Tl 6p.", "The remaining notes are on the crystal's structure and ground state.", "The gap of a halide in r²SCAN is typically 25 to 35% too narrow, by our tests.", "With spin–orbit coupling a gap in r²SCAN is usually too narrow, so it needn't be nearer the real one than the gap without."], "caution": "Some of these results are doubtful; see the notes after them.", "structure": {"cell": {"a": 5.143, "c": 10.678}, "sites": [["Na", "2a", 0, 0, 0], ["Tl", "2a", 0, 0, 0.3343], ["Hg", "2a", 0, 0, 0.666], ["F", "4c", 0.1888, 0.1888, 0.1751], ["F", "4c", 0.1912, 0.1912, 0.4914], ["F", "4c", 0.2019, 0.2019, 0.8343]], "relaxed_in": "r²SCAN", "starting_structure": "a calculated one from the Alexandria database"}, "values": {"filled_shells": {"Tl 6s": {"electrons_per_atom": 0.6, "centre_eV": -5.17, "lower_mark_eV": -5.6, "upper_mark_eV": -3.5}, "Tl 6p": {"electrons_per_atom": 0.5, "centre_eV": -2.91, "lower_mark_eV": -4.4, "upper_mark_eV": -1.6}, "Hg 5d": {"electrons_per_atom": 9.9, "centre_eV": -3.49, "lower_mark_eV": -4.7, "upper_mark_eV": -0.7}, "F 2p": {"electrons_per_atom": 5.7, "centre_eV": -2.13, "lower_mark_eV": -4.4, "upper_mark_eV": -0.9}}, "shares_within_0.3_eV_of_the_valence_band_top_percent": {"F 2p": 65, "Hg 5d": 31, "the rest": 3}, "shares_within_0.3_eV_of_the_conduction_band_bottom_percent": {"Tl 6s": 27, "F 2p": 18, "Tl 6p": 1, "the rest": 54}, "shares_of_the_highest_filled_state_percent": {"F 2p": 66, "Hg 5d": 31, "the rest": 3}, "shares_of_the_lowest_empty_state_percent": {"Tl 6s": 27, "F 2p": 15, "the rest": 58}}, "ground_state": {"method": "r²SCAN", "program": "our DFT code", "energy_above_hull_meV_per_atom": 29, "magnetic_order": "none"}, "notes_on_the_results": {"notes": ["The rest of the states lies in shells that aren't named, such as most elements' outer s, or in no orbital, as between the atoms. At the conduction-band bottom it is so large that the named shells are a poor description. Most metals' empty p shells aren't projected on, so their neighbours' counts and shares take in part of that weight."]}, "run_times": {"this_property": ["Our DFT code, r²SCAN single point with density of states (18 atoms, 75 k-points, 726-point k-mesh for the density of states): 50 s on 16 vCPUs (Intel Xeon)."]}}